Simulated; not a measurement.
{"formula": "AuBr", "space_group": "P4_2/ncm", "property": "band gap under pressure", "method": {"name": "r²SCAN+rVV10, from cells of slightly less and more volume with the shape and atoms relaxed, at 0 K", "program": "dft", "known_error": "In our tests of r²SCAN on nine mostly stiff crystals without moments, the gap's dE/d ln V was on average 1.0 eV from the measured one and its dE/dP 7 meV per GPa, though a soft crystal's error per GPa can be many times that."}, "notes": ["Its molecules, chains or layers are only weakly bound to one another, so the modulus, and any slope per GPa, is rough.", "The slopes leave out spin–orbit coupling, which can change them.", "The remaining notes are on the crystal's structure and ground state.", "In our tests on compounds of Rh, Ir, Pd, Pt or Au with oxygen or a halogen, the gap in r²SCAN+rVV10 was typically 30 to 50% narrower than HSE06's, which may itself be too wide."], "caution": "Some of these results are doubtful; see the notes after them.", "values": {"gap_slope_with_pressure_meV_per_GPa": -35.3, "gap_slope_with_log_volume_eV": 0.72, "least_direct_gap_slope_with_log_volume_eV": 0.72, "hydrostatic_bulk_modulus_GPa": 20.5}, "structure": {"origin_choice": 2, "cell": {"a": 4.156, "c": 12.6}, "sites": [["Au", "4c", 0, 0, 0.5], ["Br", "4e", 0.25, 0.25, 0.1584]], "relaxed_in": "r²SCAN+rVV10", "starting_structure": "a measured one from the Crystallography Open Database"}, "ground_state": {"method": "r²SCAN+rVV10", "program": "dft", "energy_above_hull_meV_per_atom": 8, "band_gap_eV": 1.8, "band_gap_with_spin_orbit_eV": 1.72, "magnetic_order": "none"}, "notes_on_the_results": {"notes": ["With 2% less and more volume (steps of 0.02 in ln V), and the shape and atoms relaxed, the pressure changes by +0.45 and −0.37 GPa, which is a bulk modulus of 20.5 GPa. Each 1% of volume changes a by 0.22% and c by 0.57%.", "The r²SCAN+rVV10 gap changes by −14 meV when squeezed and by +15 meV when stretched, so dE/d ln V is 0.72 eV and dE/dP is −35.3 meV per GPa.", "The gap stays direct, so the least direct gap has nearly the same slope.", "A slope of under 1 eV in the volume is within the method's error, so even its sign is unsure.", "The remaining notes are on the crystal's structure and ground state.", "An estimate puts this formula's other structure higher. It rests on a stored DFT result in the DFT code's r²SCAN+D4, shifted by a fit to the scale of the DFT code's r²SCAN+rVV10. Only the shift depends on a structure that a learned potential relaxed."]}, "run_times": {"this_property": ["r²SCAN+rVV10 relaxation in a fixed cell, 5 runs (8 atoms, 243 k-points): from 5 s (1 step) to 15 s (3 steps) on 16 vCPUs (AMD EPYC), summing to 44 s.", "r²SCAN+rVV10 single point with band energies, 3 runs (8 atoms, 50 k-points, bands at 30 k-points): 10 to 11 s each on 4 vCPUs (AMD EPYC), summing to 32 s.", "Together these used 14 vCPU-minutes."]}}